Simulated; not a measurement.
{"formula": "Na2PbUS4", "space_group": "P2/m", "property": "orbital make-up of the electronic states", "method": {"name": "r²SCAN, with Löwdin's projections of the states", "program": "our DFT code", "known_error": "In our tests on 61 crystals, our DFT code and VASP agreed within 0.05 eV on a centre and 1 point on a share nine times in ten, but another choice of orbitals often changes a share by 10 to 60% of itself, and typically moves a centre by 0.1 eV, or by 0.3 for an early metal's d and 0.7 for a metal's p."}, "notes": ["Our DFT code projects the states on free atoms' orbitals, made orthogonal by Löwdin's method, and our own script averages over energy, so counts and shares are approximate.", "A shell's centre is the mean energy of the middle 80% of its filled states, over all its element's atoms, and its marks are the means around their 10% and 90% points. Its count includes its share of the bonds, so a formally empty shell has one too.", "Energies are from the valence-band top, and states are counted down to −12 eV, or −17 for Pb 6s, Pb 6p, U 6d and S 3p. A shell may have gaps between its marks, so its centre is a mean and needn't be a level. Weight in a distant band can pull a mark far out, and the centre too.", "In reality the 5f states of U are much changed by spin–orbit coupling and by correlation, which are left out, so their figures are only a rough guide.", "The shares of the highest filled and the lowest empty state are means over any states that are degenerate with them. Those within 0.3 eV can differ, since a flatter band nearby can outweigh that state.", "The rest of the states lies in shells that aren't named, such as most elements' outer s, or in no orbital, as between the atoms. Most metals' empty p shells aren't projected on, so their neighbours' counts and shares take in part of that weight.", "The d shell of U is wide enough to take in part of the neighbours' states, so its weight in the filled states can be too high.", "These states are calculated without spin–orbit coupling, which would split Pb 6p.", "The remaining notes are on the crystal's structure and ground state.", "A partly filled 5f shell has several states in r²SCAN, and a calculation can end in one that is up to 0.1 eV per atom above the lowest, with another gap and another ranking of the magnetic orders.", "The ground state's moments on uranium are the spins alone, without the orbital moments that spin–orbit coupling brings. The real moments on uranium, and their order, may be quite different, or they may vanish.", "r²SCAN puts the filled 5f levels of uranium too high and the empty ones too low, so the real gap may be much wider than r²SCAN's.", "r²SCAN can choose the wrong magnetic order, or give one to a crystal that really has none."], "caution": "The crystal's structure or ground state is in some doubt; see the notes after the results.", "structure": {"cell": {"a": 6.98, "b": 4.112, "c": 7.214, "beta": 109.6}, "sites": [["Na", "1a", 0, 0, 0], ["Na", "1f", 0, 0.5, 0.5], ["Pb", "1e", 0.5, 0.5, 0], ["U", "1g", 0.5, 0, 0.5], ["S", "2m", 0.2658, 0, 0.7262], ["S", "2n", 0.269, 0.5, 0.2729]], "relaxed_in": "r²SCAN", "starting_structure": "a calculated one from the Alexandria database"}, "values": {"filled_shells": {"Pb 6s": {"electrons_per_atom": 1.9, "centre_eV": -7.11, "lower_mark_eV": -9.9, "upper_mark_eV": -1.3}, "Pb 6p": {"electrons_per_atom": 1.5, "centre_eV": null, "lower_mark_eV": null, "upper_mark_eV": -2.5}, "U 6d": {"electrons_per_atom": 2.3, "centre_eV": null, "lower_mark_eV": null, "upper_mark_eV": -2.1}, "U 5f": {"electrons_per_atom": 2.9, "centre_eV": -0.93, "lower_mark_eV": -2.7, "upper_mark_eV": -0.2}, "S 3p": {"electrons_per_atom": 4.7, "centre_eV": -2.85, "lower_mark_eV": -4.1, "upper_mark_eV": -1.7}}, "shares_within_0.3_eV_of_the_valence_band_top_percent": {"U 5f": 86, "S 3p": 9, "U 6d": 3, "Pb 6p": 1, "the rest": 1}, "shares_within_0.3_eV_of_the_conduction_band_bottom_percent": {"U 5f": 83, "S 3p": 12, "Pb 6p": 1, "the rest": 3}, "shares_of_the_highest_filled_state_percent": {"U 5f": 85, "S 3p": 14, "the rest": 1}, "shares_of_the_lowest_empty_state_percent": {"U 5f": 83, "S 3p": 11, "Pb 6p": 1, "the rest": 5}}, "ground_state": {"method": "r²SCAN", "program": "our DFT code", "energy_above_hull_meV_per_atom": 20, "magnetic_order": "antiferromagnetic", "kind_of_order_is_decided_in_this_method": false}, "notes_on_the_results": {"notes": ["Part of Pb 6p lies far down, among the s bands, which pull its lower mark down to −12.5 eV, and can pull its centre too, which comes out at −4.68 eV, so neither is given as a value.", "Part of U 6d lies far down, among the s bands, which pull its lower mark down to −12.8 eV, and can pull its centre too, which comes out at −4.98 eV, so neither is given as a value.", "The remaining notes are on the crystal's structure and ground state.", "The magnetic order is undecided, since the lowest states are too close to rank with confidence."]}, "run_times": {"this_property": ["Our DFT code, r²SCAN single point with density of states (16 atoms, 105 k-points, 448-point k-mesh for the density of states, spin-polarised): 1.7 min on 16 vCPUs (Intel Xeon)."]}}